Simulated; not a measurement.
{"formula": "BaSr2S3", "space_group": "Immm", "property": "spin–orbit splittings at the band edges", "method": {"name": "r²SCAN with spin–orbit coupling", "program": "dft", "known_error": "In our tests on 11 semiconductors with no atom heavier than tellurium, r²SCAN's split-off energies were typically 5% under the measured ones (in Carrier and Wei, arXiv:cond-mat/0403409), while its gaps are usually too narrow, and its spin splittings have had only one test against measurement (Sakano et al., arXiv:1205.3005)."}, "notes": ["The bands, and so the gap, were made self-consistent with spin–orbit coupling, with no atom moved.", "The crystal has an inversion, which with time reversal keeps every level twofold, so no band's spins are split.", "Coordinates of k are in the reciprocal axes of the conventional cell.", "The remaining notes are on the crystal's structure and ground state.", "The gap in r²SCAN+rVV10 is typically 20 to 30% too narrow, by our tests."], "caution": "The crystal's structure or ground state is in some doubt; see the notes after the results.", "values": {"r²SCAN_gap_without_the_coupling_eV": 2.73, "r²SCAN_gap_with_the_coupling_eV": 2.69, "valence_top_at": "Γ", "conduction_bottom_at": "zone-boundary point k = (0, 0, 1)", "valence_split_off_energy_eV": 0.12, "valence_spin_splitting_meV": 0, "valence_spin_splitting_coefficient_α_eV_Å": 0, "conduction_spin_splitting_meV": 0, "conduction_spin_splitting_coefficient_α_eV_Å": 0}, "structure": {"cell": {"a": 4.332, "b": 6.165, "c": 13.056}, "sites": [["Ba", "2a", 0, 0, 0], ["Sr", "4i", 0, 0, 0.3335], ["S", "2d", 0.5, 0, 0.5], ["S", "4j", 0.5, 0, 0.1751]], "relaxed_in": "r²SCAN+rVV10", "starting_structure": "a calculated one from the Alexandria database"}, "ground_state": {"method": "r²SCAN+rVV10", "program": "dft", "energy_above_hull_meV_per_atom": 19, "magnetic_order": "none"}, "notes_on_the_results": {"notes": ["Without the coupling, the valence edge at Γ has three levels within 22 meV. With it, the second pair of levels there lies 17 meV lower than the first, and the third 130 meV lower. That fits one threefold level which the crystal field has split, with a split-off energy of 121 meV, though the levels' orbitals weren't examined.", "Without the coupling, the conduction edge isn't a threefold level that lies clear of the other bands, so it gets no split-off energy.", "The remaining notes are on the crystal's structure and ground state.", "Another structure of this formula, one from OQMD in space group P-3m1, lies 7 meV per atom below the crystal."]}, "run_times": {"this_property": ["r²SCAN single point, 2 runs (6 atoms): 9 s (48 k-points) and 19 s (240 k-points) on 4 vCPUs (Intel Xeon).", "r²SCAN single point with band energies, 2 runs (6 atoms, 48 k-points): 14 s (bands at 33 k-points) and 17 s (bands at 78 k-points) on 4 vCPUs (Intel Xeon).", "r²SCAN+SOC single point with band energies (6 atoms, 48 k-points, with a search for the band edges over many further k-points): 10 s on 16 vCPUs (Intel Xeon).", "Together these used 6.6 vCPU-minutes."]}}